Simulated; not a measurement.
{"material": "amorphous SiO₂/largely crystalline HfO₂ with an oxide layer of Ra, at 3.6×10¹⁴ cations/cm²", "family": "thinner and thicker dipole layers between amorphous silica and largely crystalline hafnia", "design": {"dopant": "Ra", "codopant": null, "share": 50, "cations": 4}, "added_cations_1e14_per_cm2": {"Ra": 3.63}, "method": "Learned potentials made this structure. NEP89 quenched the two films, and PET-MAD relaxed them, and then, with every mass set to 25 u, melted the middle of the stack at 5000 K, held it at 3200 K for 4.5 ps, cooled it to 1400 K in 9 ps and then to 100 K, and relaxed it. r²SCAN at 500 eV (PAW, Γ point, dipole correction) then relaxed it for up to 12 steps, towards 0.12 eV/Å. Atoms tagged 0 stayed where the potentials put them, and those tagged 2 moved as one body. The undoped stacks' and crystalline oxides' values were calculated beforehand in the DFT code, with the same PAW files. A threshold shift is the vacuum step of a blank, which is the same stack with a layer of HfO₂, less this stack's. The blank's layer has as many cations as this one. What HSE06 adds to the blank is taken from a blank with eight. No cell was tested for whether bonds still join the silica to the hafnia.", "check_against_measurements": "At this dose the method failed its check. With La, Al and Y, mean shifts from the blank were 0.165 V off, where predicting no shift gives 0.166, though the three came out in the measured order. From the stack with no layer, which wasn't the check's zero, they were 0.05 V off. The measured values were interpolated or scaled from other doses, and the other elements and quantities are unchecked at this one. No measured shift was compared for Ra.", "limits": "There is no silicon channel, gate metal or fixed charge, and the layer was put at the interface by hand. The potentials have no explicit long-range electrostatics. PET-MAD's energies favour large dipoles more than r²SCAN's do, so it probably exaggerates differences between layers. The slab's free faces can set its gap. The melt's height is fixed by an assumed volume for each oxide, which the added thickness mostly repeats.", "note": "This is one small glass. Its step scatters from glass to glass by 0.6 to 1.2 V, depending on the layer, so only the mean of many is a prediction. A state's shares are as the DFT code divides it among the atoms, and another division would give other shares.", "zero_of_the_shifts": "The blank only adds HfO₂ to HfO₂, which should shift nothing, yet its vacuum step lies 0.21 ± 0.05 V from that of the stack with no layer, for an unknown cause. So the zero of these shifts is unsure by about that much, and those from the blank were mostly more negative than the measured ones.", "threshold_shift_of_all_cells_V": {"mean": -0.875, "standard_error": 0.082, "cells": 128, "mean_from_the_stack_with_no_layer": -0.662}, "r2SCAN": {"vacuum_step_hafnia_less_silica_eV": -1.991, "slab_gap_eV": 3.397, "highest_filled_state_shares": {"O": 0.93, "Si": 0.04, "Hf": 0.0, "Ra": 0.03}, "lowest_empty_state_shares": {"O": 0.4, "Si": 0.0, "Hf": 0.6, "Ra": 0.01}, "threshold_shift_V": 0.115, "largest_force_left_eV_per_angstrom": 0.138, "dopants": {"Ra": {"effective_coordination_number": 5.22, "oxygen_bond_angstrom": 2.732, "share_of_its_oxygens_on_Si": 0.38, "share_of_its_oxygens_on_Hf": 0.71}}, "Si_O_Si_bridges": 44, "oxygens_on_one_Si": 8, "O_O_bonds": 0}, "structure_from_the_learned_potentials": {"cell_angstrom": [10.5, 10.5, 28.0], "elements": "O Si Si Si O O O Si O O O Si Si O Si O Si Si Si O Si O O Si O O O Si Si O O O O O Si O O Si O O Si O O O O Si O O Si O O O O Si O Si O O O Si Si O O Si O O O O O O O O Hf O O Hf O O O O Hf O O Hf Hf O Hf O O O Hf O Hf O O O O O Hf O Hf O O O Hf O O Hf O O Hf Hf O O Hf O O O O Hf Hf O O O O Hf O Hf O O Hf O O O Hf O O O Hf O Hf O O Hf O Ra O Ra Ra O O Ra", "tags": "11100011111001000110111001011001110001011000001100101011000001110010000121212211121221122211111221212111221211112122221122111122221211222222112111111111", "positions_angstrom": [[3.949, 2.314, 12.058], [5.952, 5.708, 11.543], [6.454, 7.276, 9.031], [1.159, 3.825, 5.828], [6.919, 7.622, 5.843], [6.469, 1.469, 6.065], [10.3, 3.908, 9.665], [9.668, 2.574, 10.369], [10.289, 2.705, 14.516], [7.142, 0.024, 10.71], [3.061, 8.007, 10.309], [8.874, 3.632, 6.153], [10.361, 4.846, 8.328], [4.109, 3.678, 14.296], [3.841, 4.795, 5.631], [1.033, 4.197, 7.414], [7.846, 0.888, 6.742], [7.153, 1.301, 9.719], [3.302, 9.583, 10.023], [4.77, 3.497, 5.232], [0.926, 6.238, 13.318], [10.265, 5.068, 13.17], [5.793, 4.064, 11.619], [8.081, 8.376, 6.727], [1.217, 0.791, 8.064], [10.121, 1.057, 9.98], [1.856, 8.238, 7.245], [3.074, 2.762, 13.378], [0.596, 10.471, 9.279], [8.982, 2.022, 6.446], [10.392, 9.069, 8.697], [4.463, 6.29, 11.636], [1.812, 6.379, 11.96], [3.315, 8.326, 12.985], [2.26, 1.358, 6.962], [3.602, 4.779, 7.23], [3.718, 9.927, 8.455], [0.15, 3.495, 13.119], [2.317, 4.683, 5.039], [8.077, 2.561, 10.114], [4.843, 2.995, 10.854], [7.567, 8.204, 8.286], [1.594, 2.268, 5.813], [10.159, 4.002, 5.201], [4.715, 6.122, 5.31], [6.066, 3.047, 6.115], [6.783, 6.156, 10.197], [5.65, 1.905, 9.979], [0.318, 7.854, 7.721], [0.245, 6.421, 8.494], [4.467, 10.175, 11.028], [8.157, 9.908, 6.186], [1.831, 10.235, 10.312], [4.162, 3.597, 8.173], [9.906, 2.715, 11.951], [3.168, 7.297, 11.785], [7.372, 3.883, 5.591], [3.384, 2.216, 7.774], [7.768, 0.681, 8.328], [3.17, 9.232, 7.078], [5.41, 7.195, 6.32], [3.991, 3.842, 9.757], [6.734, 5.872, 12.978], [5.967, 9.441, 11.049], [5.585, 6.609, 7.834], [2.811, 0.039, 6.185], [6.364, 8.851, 12.462], [9.612, 7.793, 6.6], [8.996, 4.578, 7.476], [4.389, 8.449, 6.388], [5.712, 3.369, 7.687], [5.683, 8.398, 9.863], [4.407, 0.036, 22.532], [0.232, 7.587, 13.823], [5.88, 0.037, 21.147], [2.88, 0.198, 18.753], [3.115, 8.794, 22.904], [8.4, 7.036, 20.953], [9.732, 8.834, 18.474], [7.191, 8.838, 19.344], [6.192, 4.434, 14.3], [8.403, 3.536, 20.954], [2.209, 8.802, 19.184], [4.408, 3.537, 22.535], [6.992, 5.29, 21.439], [7.292, 4.695, 15.951], [3.008, 7.0, 18.786], [5.875, 7.038, 21.145], [0.308, 1.786, 22.955], [0.308, 8.788, 22.958], [1.166, 1.868, 15.98], [1.976, 5.719, 14.484], [5.944, 1.323, 17.927], [7.349, 1.647, 19.252], [2.113, 5.252, 19.342], [3.154, 0.038, 20.947], [5.555, 8.786, 22.96], [7.211, 5.38, 19.119], [9.66, 3.536, 22.536], [9.812, 1.552, 16.75], [1.741, 5.291, 21.433], [1.724, 1.864, 19.285], [2.039, 3.446, 16.855], [2.529, 1.583, 14.378], [1.745, 1.789, 21.432], [0.624, 7.04, 21.142], [1.752, 3.49, 12.846], [6.995, 1.787, 21.44], [4.239, 1.919, 18.812], [10.01, 5.93, 18.275], [5.946, 8.69, 17.315], [8.667, 7.094, 18.793], [5.88, 3.538, 21.148], [2.522, 6.588, 16.933], [1.744, 8.789, 21.431], [0.629, 0.038, 21.142], [0.306, 5.288, 22.958], [5.553, 5.288, 22.961], [4.689, 10.111, 18.079], [2.984, 3.485, 18.814], [9.657, 7.038, 22.535], [8.406, 0.031, 20.955], [4.912, 7.149, 18.219], [7.222, 2.839, 13.84], [4.382, 4.461, 17.726], [8.514, 10.252, 18.856], [3.152, 3.539, 20.951], [9.662, 0.035, 22.534], [8.366, 5.29, 22.909], [8.368, 1.789, 22.91], [8.297, 1.862, 15.223], [3.112, 5.293, 22.904], [7.264, 10.314, 17.285], [7.396, 7.229, 17.113], [6.993, 8.787, 21.438], [3.148, 7.047, 20.949], [0.627, 3.54, 21.143], [3.116, 1.79, 22.904], [4.404, 7.039, 22.533], [5.556, 1.787, 22.961], [6.155, 5.527, 17.382], [8.034, 0.16, 14.514], [8.366, 8.787, 22.911], [3.195, 5.046, 15.86], [2.052, 0.375, 16.929], [8.142, 7.966, 14.184], [6.538, 2.176, 16.318], [2.306, 8.593, 15.212], [5.405, 0.311, 13.877], [5.259, 8.893, 15.567], [5.009, 5.787, 15.543], [9.489, 3.595, 18.584]]}, "structure_after_r2SCAN": {"cell_angstrom": [10.5, 10.5, 28.0], "elements": "O Si Si Si O O O Si O O O Si Si O Si O Si Si Si O Si O O Si O O O Si Si O O O O O Si O O Si O O Si O O O O Si O O Si O O O O Si O Si O O O Si Si O O Si O O O O O O O O Hf O O Hf O O O O Hf O O Hf Hf O Hf O O O Hf O Hf O O O O O Hf O Hf O O O Hf O O Hf O O Hf Hf O O Hf O O O O Hf Hf O O O O Hf O Hf O O Hf O O O Hf O O O Hf O Hf O O Hf O Ra O Ra Ra O O Ra", "tags": "11100011111001000110111001011001110001011000001100101011000001110010000121212211121221122211111221212111221211112122221122111122221211222222112111111111", "positions_angstrom": [[4.157, 2.491, 12.107], [6.097, 5.715, 11.583], [6.449, 7.297, 9.028], [1.159, 3.825, 5.828], [6.919, 7.622, 5.843], [6.469, 1.469, 6.065], [10.306, 3.904, 9.656], [9.75, 2.568, 10.418], [10.647, 2.759, 14.547], [7.124, 0.033, 10.729], [3.144, 7.976, 10.294], [8.874, 3.632, 6.153], [10.361, 4.846, 8.328], [4.411, 4.116, 14.213], [3.841, 4.795, 5.631], [1.033, 4.197, 7.414], [7.846, 0.888, 6.742], [7.197, 1.302, 9.734], [3.318, 9.558, 10.016], [4.77, 3.497, 5.232], [1.046, 6.353, 13.293], [10.427, 5.128, 13.233], [6.034, 4.092, 11.41], [8.081, 8.376, 6.727], [1.217, 0.791, 8.064], [10.164, 1.046, 10.008], [1.856, 8.238, 7.245], [3.37, 3.107, 13.414], [0.61, 10.458, 9.279], [8.982, 2.022, 6.446], [10.392, 9.069, 8.697], [4.577, 6.247, 11.658], [1.902, 6.368, 11.909], [3.39, 8.29, 12.962], [2.26, 1.358, 6.962], [3.602, 4.779, 7.23], [3.718, 9.927, 8.455], [0.373, 3.583, 13.118], [2.317, 4.683, 5.039], [8.149, 2.506, 10.23], [4.966, 3.078, 10.796], [7.567, 8.204, 8.286], [1.594, 2.268, 5.813], [10.159, 4.002, 5.201], [4.715, 6.122, 5.31], [6.066, 3.047, 6.115], [6.867, 6.276, 10.228], [5.698, 1.926, 9.933], [0.318, 7.854, 7.721], [0.245, 6.421, 8.494], [4.456, 10.215, 11.003], [8.157, 9.908, 6.186], [1.834, 10.172, 10.307], [4.162, 3.597, 8.173], [10.175, 2.739, 11.96], [3.276, 7.255, 11.765], [7.372, 3.883, 5.591], [3.384, 2.216, 7.774], [7.768, 0.681, 8.328], [3.17, 9.232, 7.078], [5.41, 7.195, 6.32], [4.0, 3.856, 9.751], [6.9, 5.811, 12.991], [5.932, 9.438, 10.998], [5.585, 6.609, 7.834], [2.811, 0.039, 6.185], [6.324, 8.815, 12.381], [9.612, 7.793, 6.6], [8.996, 4.578, 7.476], [4.389, 8.449, 6.388], [5.712, 3.369, 7.687], [5.648, 8.463, 9.763], [4.929, 0.843, 22.305], [0.291, 7.7, 13.677], [6.401, 0.844, 20.92], [3.38, 0.922, 18.58], [3.636, 9.6, 22.677], [8.921, 7.842, 20.726], [10.227, 9.665, 18.334], [7.712, 9.713, 19.086], [6.617, 4.494, 14.563], [8.925, 4.343, 20.727], [2.706, 9.55, 19.024], [4.929, 4.344, 22.308], [7.513, 6.096, 21.212], [7.706, 5.0, 16.235], [3.444, 7.757, 18.505], [6.396, 7.844, 20.918], [0.83, 2.593, 22.728], [0.83, 9.595, 22.731], [1.579, 2.384, 16.037], [2.129, 5.97, 14.472], [6.319, 2.109, 17.695], [7.775, 2.478, 18.998], [2.539, 6.044, 19.122], [3.676, 0.844, 20.72], [6.077, 9.592, 22.733], [7.698, 6.202, 19.012], [10.181, 4.343, 22.308], [10.169, 1.933, 16.969], [2.263, 6.098, 21.206], [2.174, 2.586, 19.073], [2.471, 4.074, 16.703], [2.922, 1.972, 14.503], [2.266, 2.595, 21.205], [1.145, 7.847, 20.915], [1.979, 3.669, 12.85], [7.516, 2.594, 21.213], [4.667, 2.696, 18.612], [10.496, 6.819, 18.023], [6.479, 9.443, 17.19], [9.152, 7.952, 18.593], [6.401, 4.344, 20.921], [3.068, 7.379, 16.622], [2.265, 9.596, 21.204], [1.15, 0.845, 20.914], [0.828, 6.095, 22.731], [6.074, 6.095, 22.734], [5.201, 10.9, 17.88], [3.374, 4.247, 18.623], [10.179, 7.844, 22.308], [8.927, 0.838, 20.728], [5.375, 7.946, 18.082], [7.975, 3.242, 13.901], [4.778, 5.265, 17.656], [9.118, 11.2, 18.544], [3.674, 4.346, 20.724], [10.184, 0.841, 22.307], [8.887, 6.096, 22.682], [8.89, 2.596, 22.683], [8.663, 1.963, 15.254], [3.634, 6.1, 22.677], [7.775, 11.204, 16.986], [7.857, 7.91, 16.932], [7.514, 9.594, 21.211], [3.669, 7.853, 20.722], [1.148, 4.346, 20.916], [3.637, 2.597, 22.676], [4.926, 7.846, 22.306], [6.078, 2.594, 22.734], [6.58, 6.268, 17.307], [8.502, 0.392, 14.32], [8.887, 9.593, 22.684], [3.625, 5.695, 15.677], [2.414, 0.851, 16.865], [8.175, 8.061, 14.012], [6.456, 2.663, 15.832], [2.084, 9.189, 14.834], [5.756, 0.621, 13.624], [5.857, 9.408, 15.438], [5.552, 6.207, 15.424], [9.862, 4.465, 18.259]]}, "run_times": ["melt and quench of 2 cells with the learned potential PET-MAD, 64 runs (152 atoms): 1,861 to 4,522 s each on 4 vCPUs (AMD EPYC, Intel Xeon).", "r²SCAN relaxation, 128 runs (152 atoms): 225 to 1,373 s each on 16 vCPUs (AMD EPYC, Intel Xeon).", "HSE06 single point, 4 runs (152 atoms): 377 to 443 s each on 16 vCPUs (AMD EPYC)."]}